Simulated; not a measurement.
{"formula": "Sr2CaTeO6", "space_group": "Fm-3m", "property": "relaxed structure and formation energy", "method": {"name": "r²SCAN", "program": "dft", "known_error": "On oxides and halides in our tests, it missed measured formation enthalpies by 0.07 eV per atom and volumes by 1% on average. Its competing phases and elements may have used any of our builds. Put on one zero, their energies agreed within 0.13 meV per atom in nine of ten, but about one magnetic run in fifty ended in another state."}, "notes": ["A learned potential took the relaxation's first steps, and DFT finished it. No distortion of lower symmetry was looked for, except any that an order of spins or orbitals brings, so the crystal may be unstable against one.", "The values with spin–orbit coupling rest on a further run, with no atom moved. All the others leave it out.", "The hull is built from a list of measured and predicted phases of these elements, in the same method. Most of those were relaxed by a learned potential and then loosely by DFT, which in a few left the potential's cell as it was.", "The formation energy is relative to fcc Sr (ferromagnetic in r²SCAN, unlike the real metal; the moments lower that metal by about 8 meV per Sr atom), fcc Ca, trigonal Te and O₂ molecules.", "The gap in r²SCAN is typically 20 to 30% too narrow, by our tests."], "caution": "Some of these results are doubtful; see the notes after them.", "structure": {"cell": {"a": 8.251}, "sites": [["Sr", "8c", 0.25, 0.25, 0.25], ["Ca", "4a", 0, 0, 0], ["Te", "4b", 0.5, 0.5, 0.5], ["O", "24e", 0.2684, 0, 0]], "relaxed_in": "r²SCAN", "before_relaxation": {"source": "a calculated one from the Open Quantum Materials Database", "space_group": "Fm-3m", "cell": {"a": 8.268}, "sites": [["Sr", "8c", 0.25, 0.25, 0.25], ["Ca", "4a", 0, 0, 0], ["Te", "4b", 0.5, 0.5, 0.5], ["O", "24e", 0.267, 0, 0]]}}, "values": {"formation_energy_eV_per_atom": -2.572, "energy_above_hull_meV_per_atom": 45, "cohesive_energy_eV_per_atom": 5.07, "band_gap_eV": 4.32, "gap_is_direct": true, "least_direct_gap_eV": 4.32, "density_g_per_cm3": 5.19, "volume_Å3_per_atom": 14.04, "magnetic_order": "none", "formation_energy_with_spin_orbit_eV_per_atom": -2.565, "band_gap_with_spin_orbit_eV": 4.32, "least_direct_gap_with_spin_orbit_eV": 4.32, "dimensions_of_bonding": 3, "is_polar": false, "nearest_neighbours_Å": {"Te–O": 1.91, "Ca–O": 2.21, "Sr–O": 2.92}, "neighbours": {"Sr": "12 O at 2.92 Å [SrO₁₂ cuboctahedron]", "Ca": "6 O at 2.21 Å [CaO₆ octahedron]", "Te": "6 O at 1.91 Å [TeO₆ octahedron]", "O": "1 Te at 1.91 Å, 1 Ca at 2.21 Å and 4 Sr at 2.92 Å"}, "shortest_distances_of_other_pairs_Å": {"Sr–Ca": 3.57}, "lowest_mixture_of_other_formulas": [{"formula": "Sr3TeO6", "space_group": "P-1", "share_of_atoms": 0.667, "formation_energy_eV_per_atom": -2.558, "structure_is_from": "the Materials Project"}, {"formula": "Ca3TeO6", "space_group": "P2_1/c", "share_of_atoms": 0.333, "formation_energy_eV_per_atom": -2.618, "structure_is_from": "the Materials Project"}], "energy_above_that_mixture_meV_per_atom": 5}, "measured": ["Measured on Sr2CaTeO6 (monoclinic double perovskite, P21/c): band gap 3.75 eV (ceramic, UV-vis diffuse reflectance).", "Measured on Sr2CaTeO6 (P21/c): volume 13.91 Å³/atom (diffraction)."], "notes_on_the_results": {"notes": ["Through its 12 O, Sr shares faces with 6 Sr, 4 Ca and 4 Te, and corners with 12 Sr. Through its 6 O, Ca shares faces with 8 Sr, and corners with 6 Te. Through its 6 O, Te shares faces with 8 Sr, and corners with 6 Ca.", "The crystal lies 45 meV per atom above another structure of this formula, a measured one (COD 1536761) in space group P2_1/c. That structure has a formation energy of −2.617 eV per atom and 14.0 Å³ per atom, and is listed with 20 atoms in its primitive cell. On its own mesh of k-points, that structure's gap is 4.3 eV in r²SCAN.", "No moments survive from a start with parallel spins.", "The band gap is direct, at Γ."]}, "run_times": {"relaxation_and_ground_state": ["The learned potential PET-MAD, first guess at the structure, which DFT may not use (10 atoms): 11 s on 4 vCPUs (AMD EPYC).", "r²SCAN single point, 3 runs (10 atoms): from 4 s (4×4×4 k-mesh) to 6 s (4×4×4 k-mesh, spin-polarised) on 4 vCPUs, summing to 15 s.", "r²SCAN relaxation (10 atoms, 4×4×4 k-mesh, 5 steps): 6 s on 4 vCPUs (Intel Xeon).", "r²SCAN single point with band energies, 2 runs (10 atoms, 4×4×4 k-mesh): 5 s (bands at 2 k-points) and 6 s (bands at 32 k-points) on 4 vCPUs (AMD EPYC).", "r²SCAN+SOC single point with band energies (10 atoms, 4×4×4 k-mesh, bands at 7 k-points): 9 s on 4 vCPUs (Intel Xeon).", "Together these used 3.5 vCPU-minutes."]}}